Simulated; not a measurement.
{"formula": "BaIrAsF", "space_group": "P4/nmm", "property": "optical response and colour of a metal", "method": {"name": "r²SCAN", "program": "dft", "known_error": "In our tests on 21 metals, its reflectance near 633 nm missed the measured one by 4 percentage points in the median, but by 19 to 28 in copper, TiN and AuAl₂, and in an earlier test by 38 in VN."}, "notes": ["The spectrum is that of independent particles, without local fields or spin–orbit coupling. The free electrons' damping isn't calculated, but taken as 0.1 eV. The transitions between bands are smeared by 0.1 eV, and their lifetimes, which would smooth peaks and dips, are left out.", "A reflectance is a flat surface's at normal incidence, and the colour is that of its mirror reflection in daylight. They and ε are means over polarisations. The film is free-standing and has that mean ε, and the sunlight is AM1.5G. The sphere is far smaller than the wavelength, and a value for a range is a mean over photon energy. The dip is the lowest clear local minimum from 390 to 750 nm, and its place is only rough.", "The lowest plasmon is taken as the first energy at which ε₁ rises through zero with an ε₂ under 2, or under 5 if that zero is sharp. The strongest peak of energy loss can lie far higher. Over 8 eV ε₁ often grazes zero, so the plasmon can be many eV wide, and another zero could have counted. Its energy hasn't been tested against measurement."], "structure": {"origin_choice": 2, "cell": {"a": 4.128, "c": 9.553}, "sites": [["Ba", "2c", 0.25, 0.25, 0.3315], ["Ir", "2a", 0.75, 0.25, 0], ["As", "2c", 0.25, 0.25, 0.8572], ["F", "2b", 0.75, 0.25, 0.5]], "relaxed_in": "r²SCAN", "starting_structure": "a calculated one from the Alexandria database"}, "values": {"unscreened_plasma_energy_of_free_electrons_eV": 3.03, "least_unscreened_plasma_energy_over_polarisations_eV": 0.26, "polarisation_of_plasmon_and_onset": "across c", "lowest_plasmon_eV": 11.74, "interband_onset_eV": 0.38, "reflectance_percent": {"450 nm": 33, "550 nm": 35, "633 nm": 27, "650 nm": 26}, "permittivity_at_633_nm": {"ε1": 7.4, "ε2": 4.0}, "dip_in_reflectance": {"wavelength_nm": 410, "reflectance_percent": 26}, "interband_ε2": {"0.5 eV": 1.6, "0.75 eV": 3.7, "1 eV": 3.4, "1.25 eV": 5.7, "1.5 eV": 5.4, "2 eV": 4.0, "3 eV": 5.4, "5 eV": 3.9}, "colour_CIELAB": {"L*": 64, "a*": -5, "b*": 0, "C*": 5}, "sunlight_absorbed_by_an_opaque_piece_percent": 67, "daylight_through_a_10_nm_film_percent": 49, "width_of_hyperbolic_range_eV": 0.49, "absorption_of_a_small_sphere_in_water_um2_per_um3": {"400 to 700 nm": 12, "700 to 1350 nm": 7.8}, "mean_interband_ε2_from_800_to_2500_nm": 4.2}, "ground_state": {"method": "r²SCAN", "program": "dft", "energy_above_hull_meV_per_atom": 0, "magnetic_order": "none"}, "notes_on_the_results": {"notes": ["The free electrons' plasma energy is 3.03 eV (3.7 across c and 0.3 along c). The plasmon is given for light polarised across c, where the crystal conducts best. That polarisation's ε₁ first rises through zero at 1.01 eV, but with an ε₂ of 6.3 that is too damped to count as a plasmon. The lowest zero that is sharp, or has little loss, is the plasmon at 11.74 eV.", "Up to 8 eV, the mean ε₂ of the transitions between bands has local peaks of 6.0 at 1.4 eV, 8.7 at 2.6 eV, 12 at 3.6 eV and 6.0 at 5.8 eV. For light polarised across c, the ε₂ of the transitions between bands first reaches 1 at 0.38 eV. A clear window, in which it stays under 1 just above the plasmon, is looked for only where the plasmon lies under 5 eV.", "Between 0.5 and 5 eV, a small sphere of it in water absorbs with its most prominent peak at 4.20 eV, where its cross-section for each volume is 67 μm² per μm³ and ε is −2.3 + 4.7i for the polarisation that absorbs most. The sphere's plasmon needs ε₁ near −3.5 and a small ε₂.", "From 0.3 eV, the lowest energy that is looked at, to 0.79 eV the crystal is hyperbolic: ε₁ is negative for one polarisation and positive for another, and in both larger in size than ε₂. The loss matters least at 0.42 eV, where ε is −58 + 19i across c and 7.5 + 0.09i along c. Its upper end is set by the negative ε₁, and just beyond it ε is −7.8 + 8.0i across c."]}, "run_times": {"this_property": ["r²SCAN single point with independent-particle optics (8 atoms, 384 k-points, 192-point k-mesh for the optics, 117 bands, k·p interpolation between the k-points): 64 s on 4 vCPUs (AMD EPYC)."]}}